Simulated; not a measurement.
{"formula": "La5Ga2Sn5", "space_group": "C2/m", "property": "Mössbauer parameters", "of": {"nucleus": "119Sn"}, "method": {"name": "r²SCAN", "program": "dft", "known_error": "In our tests its isomer shifts missed 27 measured ones by 0.12 mm/s on average, and its splittings were typically a quarter off, and too large for tin(II)."}, "notes": ["The parameters are for atoms at rest. Velocities are for the γ ray of 23.87 keV. The splitting has the sign of eQVzz, for the excited level's tabulated quadrupole moment Q of −132 mb (Stone, IAEA, INDC(NDS)-0833, 2021). A site's number counts its element's sites in the structure's order.", "The isomer shift is against CaSnO₃ or SnO₂, from the density at the nucleus by a straight line that is fitted to the measured shifts of 27 sites. How well it ranks similar crystals hasn't been tested.", "Spin–orbit coupling is left out, which can move the gradients at and beside Sn. In our tests it moved some heavy elements' by next to nothing, and Bi's in Bi₂Se₃ by over half."], "values": {"sites": {"Sn1": {"isomer_shift_mm_per_s": 2.24, "quadrupole_splitting_mm_per_s": -2.24, "Vzz_1e21_V_per_m2": 25.8, "asymmetry": 0.55, "Vzz_axis": "at 15° to its shortest bond (to Sn)"}, "Sn2": {"isomer_shift_mm_per_s": 1.91, "quadrupole_splitting_mm_per_s": 1.06, "Vzz_1e21_V_per_m2": -12.7, "asymmetry": 0.06, "Vzz_axis": "at 82° to its shortest bond (to Ga)"}, "Sn3": {"isomer_shift_mm_per_s": 1.95, "quadrupole_splitting_mm_per_s": 0.85, "Vzz_1e21_V_per_m2": -9.75, "asymmetry": 0.55, "Vzz_axis": "along b"}}, "mean_isomer_shift_mm_per_s": 1.99}, "structure": {"cell": {"a": 16.42, "b": 4.498, "c": 12.748, "beta": 131.09}, "sites": [["La", "2a", 0, 0, 0], ["La", "4i", 0.1106, 0, 0.4229], ["La", "4i", 0.1945, 0, 0.8237], ["Ga", "4i", 0.3558, 0, 0.7286], ["Sn", "2d", 0, 0.5, 0.5], ["Sn", "4i", 0.2525, 0, 0.3114], ["Sn", "4i", 0.4333, 0, 0.1357]], "relaxed_in": "r²SCAN", "starting_structure": "a calculated one from the Alexandria database"}, "ground_state": {"method": "r²SCAN", "program": "dft", "energy_above_hull_meV_per_atom": 51, "magnetic_order": "none"}, "notes_on_the_results": {"notes": ["By Löwdin's projections, Sn1's valence shell holds 1.48 s and 2.78 p electrons, of which the p orbital along the axis of Vzz holds 0.71 electrons, and the two across it 1.04 each on average; Sn2's valence shell holds 1.27 s and 2.85 p electrons, of which the p orbital along the axis of Vzz holds 1.08 electrons, and the two across it 0.88 each on average; Sn3's valence shell holds 1.36 s and 2.99 p electrons, of which the p orbital along the axis of Vzz holds 1.09 electrons, and the two across it 0.95 each on average. These counts move charge from anions to cations, so they compare only between sites with like neighbours, and to about 0.03 electron. In our tests such counts followed large changes of a gradient, but not always those of about 10%. In a few test crystals an s electron was worth about +3.6 mm/s of shift, and a p electron −0.4."]}, "run_times": {"this_property": ["r²SCAN single point with electric field gradients, 2 runs (12 atoms): 17 s (300 k-points) and 31 s (540 k-points) on 16 vCPUs (AMD EPYC).", "r²SCAN single point (12 atoms, 300 k-points): 27 s on 16 vCPUs (AMD EPYC).", "Together these used 20 vCPU-minutes."]}}